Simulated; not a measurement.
{"formula": "Mn2VS6", "space_group": "C2/m", "property": "Bader charges", "method": {"name": "r²SCAN+rVV10, with Bader's analysis of the density", "program": "our DFT code", "known_error": "In our tests on over 100 crystals, our DFT code's and VASP's mean charges of an element differed by 0.01 e in the median, and by about 0.3 e at most, in perchlorates, where our DFT code's match a calculation with all the electrons."}, "notes": ["Sites are numbered by element in the order of the structure's list, and are given only where an element's atoms differ by 0.05 e or more.", "A Bader charge is not an oxidation state: in a salt it's usually smaller, and in an alloy it also counts how the atoms share the space.", "Our own script averages the atoms' charges, and gives any maximum of the density on a bond between two like atoms of a non-metal or metalloid to those atoms.", "Electrons between the atoms, as in an electride, count as an atom's unless the density has a maximum there.", "The remaining notes are on the crystal's structure and ground state.", "Without a U, r²SCAN+rVV10 can turn an insulating sulfide or selenide with moments into a metal, as r²SCAN did GaV₄S₈ in our tests, though most such metals had no gap in HSE06 either.", "r²SCAN+rVV10 can give a metal moments that are too large, or that the real one lacks, and can choose the wrong order."], "caution": "The crystal's structure or ground state is in some doubt; see the notes after the results.", "values": {"mean_charges_e": {"Mn": 1.3, "V": 1.59, "S": -0.7}, "charges_of_unlike_sites_e": {"S1": -0.72, "S2": -0.61, "S3": -0.76}, "mean_basin_volumes_Å3": {"Mn": 8.7, "V": 8.7, "S": 22.9}}, "structure": {"cell": {"a": 15.061, "b": 3.283, "c": 6.98, "beta": 108.53}, "sites": [["Mn", "4i", 0.3358, 0, 0.6735], ["V", "2a", 0, 0, 0], ["S", "4i", 0.1663, 0, 0.0937], ["S", "4i", 0.1721, 0, 0.567], ["S", "4i", 0.4976, 0, 0.7542]], "relaxed_in": "r²SCAN+rVV10", "starting_structure": "a calculated one from the Alexandria database"}, "ground_state": {"method": "r²SCAN+rVV10", "program": "our DFT code", "energy_above_hull_meV_per_atom": 35, "magnetic_order": "antiferromagnetic", "kind_of_order_is_decided_in_this_method": false}, "notes_on_the_results": {"notes": ["The remaining notes are on the crystal's structure and ground state.", "The magnetic order is undecided, since the lowest states are too close to rank with confidence."]}, "run_times": {"this_property": ["Our DFT code, r²SCAN+rVV10 single point with Bader charges (18 atoms, 324 k-points, spin-polarised): 57 s on 16 vCPUs (AMD EPYC)."]}}